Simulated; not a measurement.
{"formula": "Sc3ZrCu4", "space_group": "P4/mmm", "property": "relaxed structure and formation energy", "method": {"name": "r²SCAN", "program": "dft", "known_error": "On alloys and other crystals with few anions or none in our tests, it missed measured formation enthalpies by 0.05 eV per atom and volumes by 1.5% on average. Its competing phases and elements may have used any of our builds. Put on one zero, their energies agreed within 0.13 meV per atom in nine of ten, but about one magnetic run in fifty ended in another state."}, "notes": ["A learned potential took the relaxation's first steps, and DFT finished it. No distortion of lower symmetry was looked for, except any that an order of spins or orbitals brings, so the crystal may be unstable against one.", "The hull is built from a list of measured and predicted phases of these elements, in the same method. Most of those were relaxed by a learned potential and then loosely by DFT, which in a few left the potential's cell as it was.", "In our tests the cohesive energies of 22 transition metals missed by 0.4 eV per atom on average, and a compound carries its elements' errors in proportion.", "The states at the Fermi level are averaged over about 0.1 eV.", "A label such as Sc1 counts that element's sites, in the structure's order.", "The formation energy is relative to hcp Sc (ferromagnetic in r²SCAN, unlike the real metal; the moments lower that metal by about 40 meV per Sc atom), ω-Zr (lower in r²SCAN than its usual form) and fcc Cu.", "Our list of phases has no other structure of this formula, so none was compared.", "r²SCAN can give a metal moments that are too large, or that the real one lacks, and can choose the wrong order."], "caution": "Some of these results are doubtful; see the notes after them.", "values": {"formation_energy_eV_per_atom": -0.226, "energy_above_hull_meV_per_atom": 17, "cohesive_energy_eV_per_atom": 4.4, "band_gap_eV": 0.0, "states_at_fermi_level_per_eV_per_atom": 0.63, "unenhanced_sommerfeld_coefficient_mJ_per_K2_per_mol_of_atoms": 1.48, "density_g_per_cm3": 5.85, "volume_Å3_per_atom": 17.05, "magnetic_order": "ferromagnetic", "kind_of_order_is_decided_in_this_method": false, "net_moment_μB_per_formula_unit": 0.72, "dimensions_of_bonding": 3, "is_polar": false, "nearest_neighbours_Å": {"Sc–Cu": 2.8, "Zr–Cu": 2.83}, "neighbours": {"Sc1": "8 Cu at 2.80 Å and 6 Sc at 3.23 Å", "Sc2": "8 Cu at 2.80 Å, 5 Sc at 3.23 Å and 1 Zr at 3.28 Å", "Zr": "8 Cu at 2.83 Å, 4 Zr at 3.23 Å and 2 Sc at 3.28 Å", "Cu1": "8 Sc at 2.80 Å and 6 Cu (1 at 3.22 and 5 at 3.23 Å)", "Cu2": "4 Sc at 2.80 Å, 4 Zr at 2.83 Å and 5 Cu at 3.23 Å"}, "lowest_mixture_of_other_formulas": [{"formula": "ScCu", "space_group": "Pm-3m", "share_of_atoms": 0.75, "formation_energy_eV_per_atom": -0.27, "structure_is_from": "the Materials Project"}, {"formula": "Zr7Cu10", "space_group": "Cmce", "share_of_atoms": 0.164, "formation_energy_eV_per_atom": -0.183, "structure_is_from": "the Materials Project"}, {"formula": "Zr2Cu", "space_group": "I4/mmm", "share_of_atoms": 0.086, "formation_energy_eV_per_atom": -0.128, "structure_is_from": "the Materials Project"}], "energy_above_that_mixture_meV_per_atom": 17}, "structure": {"cell": {"a": 3.235, "c": 13.03}, "sites": [["Sc", "1a", 0, 0, 0], ["Sc", "2g", 0, 0, 0.2481], ["Zr", "1b", 0, 0, 0.5], ["Cu", "2h", 0.5, 0.5, 0.1237], ["Cu", "2h", 0.5, 0.5, 0.3717]], "relaxed_in": "r²SCAN", "before_relaxation": {"source": "a calculated one from the Alexandria database", "space_group": "P4/mmm", "cell": {"a": 3.252, "c": 13.128}, "sites": [["Sc", "1a", 0, 0, 0], ["Sc", "2g", 0, 0, 0.2483], ["Zr", "1b", 0, 0, 0.5], ["Cu", "2h", 0.5, 0.5, 0.1244], ["Cu", "2h", 0.5, 0.5, 0.3709]]}}, "notes_on_the_results": {"notes": ["The relaxed crystal is itself among the listed phases, one from Alexandria.", "The magnetic order is undecided, since the lowest states are too close to rank with confidence."]}, "run_times": {"relaxation_and_ground_state": ["The learned potential PET-MAD, first guess at the structure, which DFT may not use (8 atoms): 18 s on 4 vCPUs (AMD EPYC).", "r²SCAN single point, 5 runs: from 9 s (8 atoms, 256 k-points, light settings) to 44 s (16 atoms, 128 k-points, spin-polarised, light settings) on 4 vCPUs (AMD EPYC), summing to 1.9 min.", "r²SCAN single point, 4 runs (spin-polarised): from 15 s (16 atoms, 128 k-points, light settings) to 35 s (32 atoms, 64 k-points, light settings) on 16 vCPUs (AMD EPYC), summing to 1.8 min.", "r²SCAN relaxation, 2 runs (spin-polarised): 11 s (8 atoms, 256 k-points, 5 steps) and 49 s (16 atoms, 338 k-points, 4 steps) on 16 vCPUs (AMD EPYC).", "r²SCAN single point, 2 runs (16 atoms, 128 k-points, spin-polarised, light settings): 54 to 61 s each on 4 vCPUs (AMD EPYC).", "r²SCAN single point with band energies (8 atoms, 676 k-points, bands at 175 k-points, spin-polarised): 14 s on 16 vCPUs (AMD EPYC).", "Together these used 65 vCPU-minutes."]}}